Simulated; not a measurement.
{"formula": "Ba2Pt3In5", "space_group": "Ibam", "property": "orbital make-up of the electronic states", "method": {"name": "r²SCAN, with Löwdin's projections of the states", "program": "our DFT code", "known_error": "In our tests on 61 crystals, our DFT code and VASP agreed within 0.05 eV on a centre and 1 point on a share nine times in ten, but another choice of orbitals often changes a share by 10 to 60% of itself, and typically moves a centre by 0.1 eV, or by 0.3 for an early metal's d and 0.7 for a metal's p."}, "notes": ["Our DFT code projects the states on free atoms' orbitals, made orthogonal by Löwdin's method, and our own script averages over energy, so counts and shares are approximate.", "A shell's centre is the mean energy of the middle 80% of its filled states, over all its element's atoms, and its marks are the means around their 10% and 90% points. Its count includes its share of the bonds, so a formally empty shell has one too.", "Energies are from the Fermi level, and states are counted down to −12 eV, or −17 for Ba 5p, In 5s and In 5p. A shell may have gaps between its marks, so its centre is a mean and needn't be a level. Weight in a distant band can pull a mark far out, and the centre too.", "Densities of states are of both spins, and are converged to about 5%, except beside narrow peaks and in dips. Those at the Fermi level are averaged over about 0.1 eV, so beside a steep edge they take in its tail.", "The rest of the states lies in shells that aren't named, such as most elements' outer s, or in no orbital, as between the atoms. Most metals' empty p shells aren't projected on, so their neighbours' counts and shares take in part of that weight.", "The empty d shell of Ba is projected on for the shares, and not for the counts.", "The d shell of Ba is wide enough to take in part of the neighbours' states, so its weight at the Fermi level can be too high.", "These states are calculated without spin–orbit coupling, which would split Ba 5p, In 5p and Pt 5d."], "structure": {"cell": {"a": 10.896, "b": 14.095, "c": 6.747}, "sites": [["Ba", "8j", 0.2349, 0.1209, 0], ["Pt", "4a", 0, 0, 0.25], ["Pt", "8j", 0.1322, 0.3841, 0], ["In", "4b", 0.5, 0, 0.25], ["In", "8g", 0, 0.2731, 0.25], ["In", "8j", 0.1213, 0.879, 0]], "relaxed_in": "r²SCAN", "starting_structure": "a calculated one from the Alexandria database"}, "values": {"filled_shells": {"Ba 5p": {"electrons_per_atom": 6.0, "centre_eV": -13.64, "lower_mark_eV": -13.7, "upper_mark_eV": -13.1}, "Pt 5d": {"electrons_per_atom": 9.2, "centre_eV": -2.96, "lower_mark_eV": -4.1, "upper_mark_eV": -1.9}, "In 5s": {"electrons_per_atom": 1.3, "centre_eV": -5.55, "lower_mark_eV": -8.0, "upper_mark_eV": -1.4}, "In 5p": {"electrons_per_atom": 2.2, "centre_eV": -2.88, "lower_mark_eV": -7.4, "upper_mark_eV": -0.3}}, "states_at_the_fermi_level_per_eV_per_atom": 0.52, "mean_states_per_eV_per_atom_in_ranges_from_the_fermi_level": {"−1.5 to 0 eV": 0.46, "−0.3 to 0 eV": 0.53, "0 to 0.3 eV": 0.53, "0 to 1.5 eV": 0.45}, "shares_at_the_fermi_level_percent": {"In 5p": 50, "Ba 5d": 22, "Pt 5d": 15, "In 5s": 6, "the rest": 8}, "states_at_the_fermi_level_per_eV_per_atom_of_its_element": {"Ba 5d": 0.56, "Pt 5d": 0.26, "In 5s": 0.059, "In 5p": 0.51}}, "ground_state": {"method": "r²SCAN", "program": "our DFT code", "energy_above_hull_meV_per_atom": 44, "magnetic_order": "none"}, "notes_on_the_results": {"notes": ["Within 1.5 eV of the Fermi level the density of states, per eV and atom and averaged over about 0.1 eV, is highest (0.55) at −0.25 eV. Within 1.5 eV of the Fermi level it is lowest (0.32) at the upper end of that range."]}, "run_times": {"this_property": ["Our DFT code, r²SCAN single point with density of states, 2 runs (20 atoms, 6×6×6 k-mesh, 12×12×12 k-mesh for the density of states): 4.2 to 4.9 min each on 16 vCPUs (Intel Xeon).", "Of these, the runs added for the analysis of the shells (methods run: r²SCAN) used 67 vCPU-minutes.", "Of these, the runs added for the analysis of the Fermi level (methods run: r²SCAN) used 79 vCPU-minutes.", "A calculation may also rest on runs that weren't added for it."]}}